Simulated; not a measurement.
{"material": "Er₃Si₅ on diamond(110)", "family": "contacts to diamond", "design": {"semiconductor": "diamond", "face": "(110)", "contact": "Er3Si5", "termination": null}, "name": "Er₃Si₅ on diamond(110)", "semiconductor": "diamond", "semiconductor_face": "(110)", "contact": "Er3Si5", "contact_structure": "AlB₂ type with ordered vacancies", "contact_space_group": "P-62m", "spin": "none, so any magnetic order is left out", "terminating_element": null, "segregated_element": null, "method": "Periodic cells of alternating semiconductor and contact, each with two interfaces and its own orientation of the contact, which takes the strain. The learned potential PET-MAD chose each cell's endings and arrangement. Our DFT code then relaxed all but the semiconductor's middle in r²SCAN (PAW, 480 eV). A barrier joins r²SCAN's Fermi level to the bulk's HSE06 band edges through the electrostatic potential in that middle, with spin–orbit coupling in the valence edge. It and the interface energy are means of the cell's two interfaces. The interface energy is against the bulk semiconductor and the strained contact, whose strain energy is the learned potential's, at the chemical potentials given, which are in the middle of any range that is left free, and against the pure element for any added atoms. That with no reservoir has each cell at the potentials that favour it least, of those that the two crystals allow. A relaxation has settled once its forces are under 0.12 eV/Å and the next step promises under 0.03 eV, or once they are under 0.35 eV/Å and two steps have gained under 0.03 eV.", "check_against_measurements": {"summary": "This method failed its comparison with measurements on such contacts. Against published hole barriers of 38 contacts on bare or terminated diamond, it was 0.62 eV off (root mean square), and 0.31 eV too high on average. The difference between two contacts or terminations was 0.66 eV off, which ties with the 0.67 eV of predicting none. Compounds and interface energies are unchecked. That comparison came before terminated faces were made to keep their order, and a rerun of most of those cases was no better. The calculated gap is 5.30 eV, against a measured 5.47 (as quoted by Baumann and Nemanich, Journal of Applied Physics 83, 2072, 1998). So these values are this method's, and aren't known to be a real contact's.", "properties": {}}, "known_limit": "Where our DFT code holds a lanthanide's 4f shell in the core, it uses pslibrary's PAW files with an added f projector. That projector was set by agreement with VASP, so a repeat in VASP isn't wholly independent.", "notes": ["with one cell, the barrier is that of the arrangement found, and another search could give a different one", "the 4f electrons of Er are held in the core, as for a trivalent atom", "every interface is clean and at 0 K; the search lets the outer 3 to 4 Å of each crystal mix, which for a reactive metal can take up most or all of the contact, as that may be only 11 Å thick", "the search is short and can miss the lowest arrangement, and the barriers have no image lowering or band bending", "the k-mesh is shifted to leave out the zone's centre, so states at a band's very edge aren't sampled; a negative barrier means that the Fermi level lies in the band, and its size is rough", "VASP supplied the band edges' small steps from the k-mesh to the true extrema, and the spin–orbit shift", "the learned potential was given Y in place of Er"], "electron_barrier_eV": 4.08, "hole_barrier_eV": 1.22, "hse06_band_gap_eV": 5.3, "interface_energy_J_per_m2": 3.81, "interface_energy_with_no_reservoir_J_per_m2": 4.03, "values_are": "means over the cells", "cells_without_a_result": 0, "barrier_standard_error_eV": 0.14, "barrier_standard_error_is": "from the 0.14 eV by which such a contact's cells usually scatter", "chemical_potentials_against_the_elements_eV": {"C": 0.0, "Er": -0.93, "Si": -0.56}, "cells": [{"contact_face": "(10-10)", "contact_strains_percent": [5.9, -5.5], "area_angstrom2": 26.9, "formula": "C84Er8Si12", "electron_barrier_eV": 4.08, "hole_barrier_eV": 1.22, "interface_energy_J_per_m2": 3.81, "k_mesh": [6, 4, 1], "largest_force_eV_per_angstrom": 0.198, "relaxation_settled": true, "thickest_mixed_layer_angstrom": 0.0, "contact_atoms": 20, "contact_atoms_over_3.6_angstrom_from_the_semiconductors": 12, "structure_from_the_learned_potential": {"lattice_angstrom": [[2.518, 3.561, 0.0], [-5.035, 3.561, 0.0], [1.259, 0.018, 33.51]], "species": ["Si", "Si", "Er", "Er", "Si", "C", "C", "C", "C", "C", "C", "C", "C", "C", "C", "C", "C", "C", "C", "C", "C", "C", "C", "C", "C", "C", "C", "C", "C", "C", "C", "C", "C", "C", "C", "C", "C", "C", "C", "C", "C", "C", "C", "C", "C", "C", "C", "C", "C", "C", "C", "C", "C", "C", "C", "C", "C", "C", "C", "C", "C", "C", "C", "C", "C", "C", "C", "C", "C", "C", "C", "C", "C", "C", "C", "C", "C", "C", "C", "C", "C", "C", "C", "C", "C", "C", "C", "C", "C", "Si", "Er", "Er", "Si", "Si", "Er", "Si", "Si", "Si", "Er", "Er", "Si", "Si", "Er", "Si"], "cartesian_positions_angstrom": [[-2.112, 3.44, -11.203], [-0.248, 2.061, -10.664], [-2.364, 6.306, -10.789], [0.009, 4.372, -8.75], [-3.805, 3.721, -8.158], [-1.265, 1.844, -6.962], [1.254, 1.794, -6.982], [-0.008, 2.647, -6.956], [-2.47, 6.183, -6.92], [-2.57, 2.64, -6.913], [-1.259, 5.306, -6.876], [1.249, 4.45, -5.701], [0.005, 3.552, -5.688], [-0.007, 0.008, -5.682], [-1.26, 4.419, -5.663], [-3.777, 4.453, -5.652], [-2.527, 3.57, -5.659], [-1.263, 1.776, -4.42], [-0.003, 2.668, -4.409], [1.254, 1.788, -4.407], [-2.519, 6.231, -4.408], [-2.523, 2.666, -4.407], [-1.259, 5.329, -4.403], [-2.518, 3.561, -3.147], [-1.259, 4.451, -3.147], [-2.518, 7.121, -3.147], [-3.777, 4.451, -3.147], [0.0, 3.561, -3.147], [-1.259, 0.89, -3.147], [-1.259, 5.341, -1.888], [-2.518, 2.67, -1.888], [-3.777, 5.341, -1.888], [-2.518, 6.231, -1.888], [-1.259, 1.78, -1.888], [0.0, 2.67, -1.888], [-2.518, 3.561, -0.629], [-1.259, 4.451, -0.629], [-2.518, 7.121, -0.629], [-3.777, 4.451, -0.629], [0.0, 3.561, -0.629], [1.259, 4.451, -0.629], [-1.259, 5.341, 0.629], [-2.518, 2.67, 0.629], [-3.777, 5.341, 0.629], [-2.518, 6.231, 0.629], [-1.259, 1.78, 0.629], [0.0, 2.67, 0.629], [-2.518, 3.561, 1.888], [-1.259, 4.451, 1.888], [-2.518, 7.121, 1.888], [-3.777, 4.451, 1.888], [0.0, 3.561, 1.888], [1.259, 4.451, 1.888], [-1.259, 5.341, 3.147], [-2.518, 2.67, 3.147], [-3.777, 5.341, 3.147], [-2.518, 6.231, 3.147], [-1.259, 1.78, 3.147], [0.0, 2.67, 3.147], [-0.006, 3.566, 4.401], [-3.778, 4.454, 4.406], [-0.001, 0.004, 4.401], [1.255, 4.452, 4.403], [-1.266, 4.452, 4.406], [-2.522, 3.559, 4.408], [1.254, 1.78, 5.663], [0.002, 2.678, 5.66], [-2.522, 6.229, 5.653], [-1.26, 5.343, 5.666], [-1.256, 1.787, 5.659], [-2.518, 2.675, 5.676], [-2.525, 7.112, 6.908], [-3.786, 4.443, 6.918], [0.009, 3.57, 6.922], [1.26, 4.465, 6.92], [-1.249, 4.451, 6.928], [-2.518, 3.57, 6.938], [0.003, 2.674, 8.168], [1.257, 1.796, 8.164], [-2.513, 6.208, 8.174], [-1.269, 1.8, 8.195], [-1.254, 5.334, 8.208], [-2.533, 2.676, 8.21], [-2.519, 7.093, 9.39], [-3.827, 4.423, 9.415], [1.305, 4.409, 9.426], [-1.263, 4.429, 9.474], [-2.519, 3.629, 9.468], [-0.003, 3.577, 9.49], [-0.031, 1.939, 10.658], [-1.237, 6.164, 11.266], [-1.1, 0.978, 13.304], [-1.503, 3.856, 13.176], [-3.367, 5.233, 13.718], [-3.516, 2.67, 15.146], [-0.379, 3.119, 15.189], [-3.454, 5.299, 16.482], [-1.553, 3.947, 17.119], [-1.17, 1.008, 17.166], [-3.685, 2.788, 18.863], [0.973, 2.161, 18.899], [-0.928, 3.513, 19.52], [-1.0, 0.892, 20.877], [-2.892, 4.896, 20.84]]}, "structure_relaxed_in_r2scan": {"lattice_angstrom": [[2.518, 3.561, 0.0], [-5.035, 3.561, 0.0], [1.407, 0.086, 32.586]], "species": ["Si", "Si", "Er", "Er", "Si", "C", "C", "C", "C", "C", "C", "C", "C", "C", "C", "C", "C", "C", "C", "C", "C", "C", "C", "C", "C", "C", "C", "C", "C", "C", "C", "C", "C", "C", "C", "C", "C", "C", "C", "C", "C", "C", "C", "C", "C", "C", "C", "C", "C", "C", "C", "C", "C", "C", "C", "C", "C", "C", "C", "C", "C", "C", "C", "C", "C", "C", "C", "C", "C", "C", "C", "C", "C", "C", "C", "C", "C", "C", "C", "C", "C", "C", "C", "C", "C", "C", "C", "C", "C", "Si", "Er", "Er", "Si", "Si", "Er", "Si", "Si", "Si", "Er", "Er", "Si", "Si", "Er", "Si"], "cartesian_positions_angstrom": [[-2.561, 3.169, -10.802], [-0.633, 1.799, -10.286], [-2.825, 6.017, -10.344], [-0.28, 4.227, -8.626], [-3.71, 3.775, -8.167], [-1.271, 1.86, -6.92], [1.265, 1.804, -6.961], [-0.008, 2.619, -6.927], [-2.472, 6.209, -6.931], [-2.561, 2.654, -6.914], [-1.271, 5.338, -6.842], [1.249, 4.439, -5.706], [0.006, 3.555, -5.679], [-0.004, 0.017, -5.685], [-1.262, 4.419, -5.653], [-3.768, 4.459, -5.657], [-2.528, 3.571, -5.641], [-1.263, 1.783, -4.416], [0.001, 2.663, -4.409], [1.257, 1.785, -4.406], [-2.52, 6.231, -4.409], [-2.52, 2.662, -4.406], [-1.261, 5.336, -4.398], [-2.518, 3.561, -3.147], [-1.259, 4.451, -3.147], [-2.518, 7.121, -3.147], [-3.777, 4.451, -3.147], [0.0, 3.561, -3.147], [-1.259, 0.89, -3.147], [-1.259, 5.341, -1.888], [-2.518, 2.67, -1.888], [-3.777, 5.341, -1.888], [-2.518, 6.231, -1.888], [-1.259, 1.78, -1.888], [0.0, 2.67, -1.888], [-2.518, 3.561, -0.629], [-1.259, 4.451, -0.629], [-2.518, 7.121, -0.629], [-3.777, 4.451, -0.629], [0.0, 3.561, -0.629], [1.259, 4.451, -0.629], [-1.259, 5.341, 0.629], [-2.518, 2.67, 0.629], [-3.777, 5.341, 0.629], [-2.518, 6.231, 0.629], [-1.259, 1.78, 0.629], [0.0, 2.67, 0.629], [-2.518, 3.561, 1.888], [-1.259, 4.451, 1.888], [-2.518, 7.121, 1.888], [-3.777, 4.451, 1.888], [0.0, 3.561, 1.888], [1.259, 4.451, 1.888], [-1.259, 5.341, 3.147], [-2.518, 2.67, 3.147], [-3.777, 5.341, 3.147], [-2.518, 6.231, 3.147], [-1.259, 1.78, 3.147], [0.0, 2.67, 3.147], [0.002, 3.561, 4.409], [-3.773, 4.45, 4.404], [0.005, -0.0, 4.404], [1.264, 4.451, 4.411], [-1.257, 4.451, 4.409], [-2.515, 3.561, 4.408], [1.266, 1.78, 5.66], [0.011, 2.673, 5.668], [-2.512, 6.232, 5.663], [-1.257, 5.339, 5.671], [-1.25, 1.787, 5.674], [-2.514, 2.666, 5.672], [-2.512, 7.119, 6.918], [-3.769, 4.443, 6.921], [0.007, 3.57, 6.928], [1.266, 4.454, 6.932], [-1.249, 4.449, 6.936], [-2.51, 3.565, 6.936], [0.018, 2.681, 8.179], [1.259, 1.792, 8.157], [-2.512, 6.202, 8.177], [-1.252, 1.798, 8.208], [-1.245, 5.342, 8.205], [-2.516, 2.662, 8.224], [-2.519, 7.12, 9.371], [-3.811, 4.436, 9.429], [1.312, 4.431, 9.454], [-1.255, 4.407, 9.454], [-2.514, 3.644, 9.444], [0.019, 3.587, 9.486], [0.08, 1.999, 10.682], [-1.392, 6.069, 11.156], [-1.392, 0.741, 12.971], [-1.742, 3.648, 12.858], [-3.654, 5.003, 13.401], [-3.785, 2.453, 14.81], [-0.692, 2.91, 14.876], [-3.78, 5.115, 16.081], [-1.885, 3.773, 16.731], [-1.509, 0.83, 16.792], [-4.017, 2.607, 18.393], [0.651, 1.979, 18.43], [-1.242, 3.323, 19.052], [-1.278, 0.685, 20.359], [-3.192, 4.69, 20.305]]}}], "notes_on_the_results": {"notes": ["the search could add or remove atoms at the chemical potentials given, as if from a reservoir, and the interface energy includes what that gained; had the two crystals been their only source, with pure elements left over, the same cells would give 4.03 J/m², or less if those elements reacted in turn"]}, "run_times": ["structure search with the learned potential PET-MAD (104 atoms): 741 s on 16 vCPUs (AMD EPYC).", "r²SCAN relaxation in our DFT code (104 atoms): 313 s on 16 vCPUs (Intel Xeon).", "r²SCAN single point in our DFT code (104 atoms): 72 s on 16 vCPUs (AMD EPYC)."]}